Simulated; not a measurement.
{"formula": "K3Y(BO3)2", "space_group": "Pnnm", "property": "refractive index and optical absorption", "method": {"name": "r²SCAN by independent particles, moved to HSE06's gap, without excitons, local fields, phonons or spin–orbit coupling", "program": "dft", "known_error": "In our tests on 54 crystals with direct gaps over 1.2 eV, it missed the refractive index measured below the gap by 3% on average, while Abbe numbers were about a quarter too high, and absorption near the edge was often only half the measured."}, "notes": ["The remaining notes are on the crystal's structure and ground state.", "The gap in r²SCAN is typically 20 to 30% too narrow, by our tests."], "structure": {"cell": {"a": 6.8, "b": 9.366, "c": 5.533}, "sites": [["K", "2a", 0, 0, 0], ["K", "4g", 0.2286, 0.3322, 0], ["Y", "2d", 0, 0.5, 0.5], ["B", "4g", 0.2366, 0.666, 0], ["O", "4g", 0.3071, 0.8046, 0], ["O", "8h", 0.2002, 0.5968, 0.2164]], "relaxed_in": "r²SCAN", "starting_structure": "a calculated one from the Materials Project"}, "values": {"refractive_index_at_long_wavelengths": 1.62, "electronic_permittivity": 2.64, "refractive_index_at_589_nm": 1.64, "refractive_index_at_589_nm_by_polarisation": {"along a": 1.62, "along b": 1.65, "along c": 1.65}, "birefringence_at_long_wavelengths": 0.035, "birefringence_at_589_nm": 0.036, "abbe_number": 57, "onset_of_direct_absorption_at_1_per_μm_eV": 6.08, "onset_above_band_gap_eV": 1.21, "onset_of_direct_absorption_at_10_per_μm_eV": 7.22, "direct_absorption_at_589_nm_per_μm": 0, "efficiency_of_an_ideal_solar_cell_0.5_μm_thick_by_direct_absorption_percent": 0.0}, "ground_state": {"method": "r²SCAN", "program": "dft", "energy_above_hull_meV_per_atom": 0, "magnetic_order": "none"}, "notes_on_the_results": {"notes": ["Every transition is moved up by 1.12 eV, which makes the least direct gap 4.87 eV, as in HSE06. That is also its band gap.", "The transition across r²SCAN's least direct gap, at Γ, is forbidden or nearly so: its Kane energy 2|p|²/m is under 0.01 eV. The first transition at that point whose mean Kane energy is 1 eV or more lies 1.14 eV higher.", "Direct absorption that is under 1 per μm, but can still matter in a thick piece, begins at the least direct gap of 4.87 eV.", "Some polarisation reaches 1 per μm at 6.04 eV, and at 6.35 eV all of them do, a spread of 0.31 eV. By axis, it is first reached at 6.35 eV along a, 6.04 eV along b and 6.04 eV along c.", "Up to 12 eV, the mean ε₂, smoothed, has peaks of 2.7 at 8.5 eV and 2.7 at 10.8 eV.", "The onsets share the error of HSE06's gap. In our tests on crystals other than halides to which it gave 4 to 6 eV, HSE06 missed 14 measured band gaps by 0.4 eV on average, nearly always too narrow, and 28 edges of absorption by as much, either way."]}, "run_times": {"this_property": ["HSE06 single point with band energies (24 atoms, 18 k-points, bands at 5 k-points): 23 s on 16 vCPUs (AMD EPYC).", "r²SCAN single point with independent-particle optics, 2 runs (24 atoms, 48 k-points): 42 s (1 k-point for the optics, 53 empty bands) and 9.1 min (85 empty bands) on 4 vCPUs.", "Together these used 45 vCPU-minutes."]}}